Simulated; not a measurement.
{"material": "amorphous SiO₂/largely crystalline HfO₂ with an oxide layer of 75% Ge and 25% Ce", "family": "dipole layers between amorphous silica and largely crystalline hafnia", "design": {"dopant": "Ge", "codopant": "Ce", "share": 25}, "added_cations_1e14_per_cm2": {"Ce": 1.81, "Ge": 5.44}, "method": "Learned potentials made this structure. NEP89 quenched the two films, and PET-MAD relaxed them, and then, with every mass set to 25 u, melted the middle of the stack at 5000 K, held it at 3200 K for 4.5 ps, cooled it to 1400 K in 9 ps and then to 100 K, and relaxed it. r²SCAN at 500 eV (PAW, Γ point, dipole correction) then relaxed it for up to 12 steps, towards 0.12 eV/Å. Atoms tagged 0 stayed where the potentials put them, and those tagged 2 moved as one body. The undoped stacks' and crystalline oxides' values were calculated beforehand in the DFT code, with the same PAW files. A threshold shift is the vacuum step of a blank, which is the same stack with a layer of HfO₂, less this stack's.", "check_against_measurements": "This method missed its check: for six elements, differences between mean shifts were 0.32 V off, where 0.25 was allowed and predicting no change gives 0.44. That supports a large change's direction, and not its size. The other quantities are unchecked. No measured shift was compared for Ce. No measured shift was compared for Ge.", "limits": "There is no silicon channel, gate metal or fixed charge, and the layer was put at the interface by hand. The potentials have no explicit long-range electrostatics. PET-MAD's energies favour large dipoles more than r²SCAN's do, so it probably exaggerates differences between layers. The slab's free faces can set its gap. The melt's height is fixed by an assumed volume for each oxide, which the added thickness mostly repeats.", "note": "This is one small glass. Its step scatters from glass to glass by 0.6 to 1.2 V, depending on the layer, so only the mean of many is a prediction. A state's shares are as the DFT code divides it among the atoms, and another division would give other shares.", "zero_of_the_shifts": "The blank only adds HfO₂ to HfO₂, which should shift nothing, yet its vacuum step lies 0.26 ± 0.05 V from that of the stack with no layer, for an unknown cause. So the zero of these shifts is unsure by about that much, and those from the blank were mostly more negative than the measured ones.", "threshold_shift_of_all_cells_V": {"mean": -0.281, "standard_error": 0.07, "cells": 121, "mean_from_the_stack_with_no_layer": -0.006}, "r2SCAN": {"vacuum_step_hafnia_less_silica_eV": -2.112, "slab_gap_eV": 1.265, "highest_filled_state_shares": {"Si": 0.02, "O": 0.93, "Hf": 0.0, "Ge": 0.01, "Ce": 0.03}, "lowest_empty_state_shares": {"Si": 0.0, "O": 0.03, "Hf": 0.0, "Ge": 0.0, "Ce": 0.97}, "threshold_shift_V": -0.29, "largest_force_left_eV_per_angstrom": 0.097, "dopants": {"Ce": {"effective_coordination_number": 4.62, "oxygen_bond_angstrom": 2.204, "share_of_its_oxygens_on_Si": 0.64, "share_of_its_oxygens_on_Hf": 0.09}, "Ge": {"effective_coordination_number": 4.08, "oxygen_bond_angstrom": 1.77, "share_of_its_oxygens_on_Si": 0.3, "share_of_its_oxygens_on_Hf": 0.45}}, "Si_O_Si_bridges": 40, "oxygens_on_one_Si": 16, "O_O_bonds": 0}, "structure_from_the_learned_potentials": {"cell_angstrom": [10.5, 10.5, 29.0], "elements": "Si O O O O O Si Si Si O O Si O O O O Si O Si O O Si Si O O O Si O O Si O O Si Si O Si O Si O O Si Si Si O O O O O Si O O O O O O O O O Si O O O Si O Si O Si O O O Si O Hf Hf Hf O O O O O O O O O O O O Hf Hf Hf O O Hf Hf Hf O Hf Hf O Hf Hf O O O O O Hf O O O Hf Hf O Hf O O O Hf O Hf O O O O O O O O Hf O O O O O O Hf Hf Hf O Hf O O O O Ge O O O O Ce O Ge O O Ge Ge O O O O O O O O O Ce Ge Ge", "tags": "111000101110100101011000000101000111100011001001010100101011011010010101222211222112211111121122212121211122111121112212211112222212212122211122111111111111111111111111", "positions_angstrom": [[9.832, 5.003, 11.149], [9.002, 5.024, 9.754], [3.473, 7.578, 9.807], [1.648, 9.165, 5.516], [3.771, 7.743, 5.138], [7.476, 1.032, 5.779], [2.276, 1.944, 13.349], [8.667, 5.42, 8.193], [9.422, 0.603, 19.112], [9.327, 0.979, 12.3], [7.195, 0.944, 10.196], [5.131, 8.196, 5.925], [10.421, 9.119, 11.827], [7.151, 5.95, 8.073], [3.136, 3.356, 7.082], [6.616, 3.103, 13.828], [9.757, 3.975, 6.17], [9.026, 4.138, 12.334], [4.71, 3.02, 7.054], [3.056, 2.833, 10.451], [1.955, 4.59, 8.992], [0.182, 9.459, 6.132], [2.316, 7.725, 5.835], [6.136, 0.165, 7.802], [9.752, 8.157, 5.795], [8.655, 4.036, 7.359], [6.038, 0.501, 6.242], [1.396, 0.837, 12.512], [9.465, 2.635, 5.365], [2.266, 4.252, 10.537], [4.958, 1.707, 6.116], [1.26, 6.576, 5.416], [10.224, 6.617, 5.98], [3.803, 6.901, 11.252], [1.998, 1.706, 14.981], [4.581, 2.372, 10.121], [8.821, 7.779, 13.423], [5.891, 5.716, 7.084], [1.317, 1.88, 8.383], [0.708, 3.971, 6.887], [6.019, 0.111, 9.414], [5.978, 9.705, 14.122], [0.189, 0.71, 8.542], [9.818, 6.382, 7.552], [7.998, 7.988, 11.044], [0.458, 9.828, 7.708], [9.933, 0.17, 5.417], [4.631, 0.756, 10.004], [9.016, 1.282, 6.133], [1.362, 9.838, 15.969], [6.062, 6.858, 5.91], [0.111, 0.487, 10.111], [9.345, 1.273, 7.754], [4.539, 5.926, 7.975], [3.286, 5.33, 11.145], [2.402, 7.455, 7.445], [10.132, 6.54, 11.535], [9.585, 5.311, 5.242], [0.122, 0.219, 11.703], [5.512, 2.966, 11.372], [4.741, 8.423, 7.496], [5.434, 7.039, 11.422], [9.359, 7.9, 11.935], [5.104, 2.772, 8.598], [6.419, 8.324, 11.264], [5.697, 9.625, 5.419], [1.774, 3.389, 7.952], [0.75, 4.24, 11.097], [5.662, 4.224, 6.484], [6.89, 8.757, 15.08], [3.788, 7.325, 8.252], [6.018, 9.076, 9.898], [4.313, 4.409, 23.422], [7.813, 9.662, 23.44], [6.062, 1.745, 22.325], [7.813, 0.63, 22.047], [2.479, 7.136, 20.274], [7.78, 0.618, 19.204], [6.064, 8.367, 23.809], [4.314, 3.156, 21.837], [7.816, 8.411, 21.854], [8.431, 5.742, 17.751], [0.426, 7.529, 18.133], [6.06, 5.556, 23.854], [6.059, 0.31, 23.861], [3.862, 1.738, 12.983], [2.584, 1.747, 20.2], [3.062, 2.581, 16.591], [4.292, 7.838, 19.616], [4.154, 6.13, 16.825], [4.446, 5.834, 18.847], [4.313, 0.629, 22.04], [0.122, 0.903, 15.774], [0.999, 3.155, 19.591], [4.312, 9.663, 23.437], [0.812, 0.63, 22.04], [0.812, 4.41, 23.427], [8.258, 5.277, 19.856], [4.315, 8.409, 21.853], [6.65, 2.209, 18.47], [7.811, 4.409, 23.425], [1.403, 2.631, 17.695], [2.562, 0.313, 23.858], [6.244, 7.247, 20.225], [4.022, 8.098, 17.639], [2.506, 4.378, 19.869], [2.564, 6.999, 22.334], [9.559, 3.117, 23.8], [9.745, 9.646, 19.761], [9.848, 0.827, 17.594], [4.39, 4.011, 19.82], [0.995, 8.457, 19.773], [9.566, 8.369, 23.81], [7.422, 8.993, 19.828], [9.835, 4.296, 19.627], [4.474, 9.716, 14.67], [7.813, 5.884, 22.042], [9.562, 1.748, 22.329], [7.21, 3.308, 16.652], [9.564, 7.0, 22.335], [2.564, 5.558, 23.855], [2.676, 9.527, 19.535], [5.994, 5.881, 16.263], [9.256, 7.031, 20.224], [7.959, 8.391, 18.076], [2.564, 3.118, 23.792], [0.808, 3.157, 21.843], [9.564, 0.312, 23.862], [2.563, 1.746, 22.323], [7.812, 3.157, 21.84], [5.556, 1.793, 20.122], [9.562, 5.558, 23.855], [0.814, 5.882, 22.041], [3.52, 0.531, 17.299], [0.813, 8.408, 21.853], [3.194, 9.24, 16.095], [0.812, 9.664, 23.436], [6.063, 7.0, 22.333], [6.061, 3.115, 23.794], [3.936, 0.604, 19.252], [4.476, 2.813, 18.182], [5.465, 9.622, 19.541], [4.314, 5.882, 22.036], [2.563, 8.37, 23.807], [7.477, 5.033, 16.336], [2.041, 3.511, 13.139], [6.652, 4.123, 19.334], [4.691, 2.591, 15.248], [6.2, 9.313, 12.548], [2.454, 5.644, 13.861], [8.323, 5.127, 14.856], [6.36, 2.021, 15.397], [9.43, 7.528, 15.899], [2.989, 7.374, 12.539], [8.628, 8.669, 14.882], [9.622, 4.196, 14.115], [3.105, 7.233, 15.47], [0.394, 5.364, 14.172], [9.788, 2.609, 14.799], [3.053, 4.579, 16.231], [6.365, 1.052, 16.87], [6.64, 0.72, 14.129], [9.32, 10.249, 14.887], [4.421, 4.827, 13.582], [9.956, 1.735, 20.121], [7.567, 1.953, 12.024], [4.848, 3.183, 13.344], [9.29, 7.375, 17.599]]}, "structure_after_r2SCAN": {"cell_angstrom": [10.5, 10.5, 29.0], "elements": "Si O O O O O Si Si Si O O Si O O O O Si O Si O O Si Si O O O Si O O Si O O Si Si O Si O Si O O Si Si Si O O O O O Si O O O O O O O O O Si O O O Si O Si O Si O O O Si O Hf Hf Hf O O O O O O O O O O O O Hf Hf Hf O O Hf Hf Hf O Hf Hf O Hf Hf O O O O O Hf O O O Hf Hf O Hf O O O Hf O Hf O O O O O O O O Hf O O O O O O Hf Hf Hf O Hf O O O O Ge O O O O Ce O Ge O O Ge Ge O O O O O O O O O Ce Ge Ge", "tags": "111000101110100101011000000101000111100011001001010100101011011010010101222211222112211111121122212121211122111121112212211112222212212122211122111111111111111111111111", "positions_angstrom": [[9.836, 4.883, 11.128], [8.992, 4.983, 9.749], [3.456, 7.544, 9.808], [1.648, 9.165, 5.516], [3.771, 7.743, 5.138], [7.476, 1.032, 5.779], [2.274, 1.793, 13.273], [8.667, 5.42, 8.193], [9.306, 0.193, 19.06], [9.287, 0.748, 12.331], [7.218, 0.855, 10.187], [5.131, 8.196, 5.925], [10.474, 8.978, 11.66], [7.151, 5.95, 8.073], [3.136, 3.356, 7.082], [6.629, 2.9, 13.783], [9.757, 3.975, 6.17], [9.055, 3.982, 12.304], [4.71, 3.02, 7.054], [3.075, 2.765, 10.421], [1.988, 4.581, 8.995], [0.182, 9.459, 6.132], [2.316, 7.725, 5.835], [6.136, 0.165, 7.802], [9.752, 8.157, 5.795], [8.655, 4.036, 7.359], [6.038, 0.501, 6.242], [1.394, 0.692, 12.437], [9.465, 2.635, 5.365], [2.262, 4.163, 10.524], [4.958, 1.707, 6.116], [1.26, 6.576, 5.416], [10.224, 6.617, 5.98], [3.838, 6.822, 11.212], [2.031, 1.513, 14.893], [4.598, 2.308, 10.096], [8.884, 7.764, 13.358], [5.891, 5.716, 7.084], [1.317, 1.88, 8.383], [0.708, 3.971, 6.887], [6.036, 0.031, 9.399], [5.973, 9.484, 14.057], [0.189, 0.71, 8.542], [9.818, 6.382, 7.552], [8.039, 7.813, 10.973], [0.458, 9.828, 7.708], [9.933, 0.17, 5.417], [4.658, 0.692, 9.983], [9.016, 1.282, 6.133], [1.383, 9.647, 15.925], [6.062, 6.858, 5.91], [0.046, 0.508, 10.104], [9.345, 1.273, 7.754], [4.539, 5.926, 7.975], [3.23, 5.271, 11.172], [2.402, 7.455, 7.445], [10.186, 6.394, 11.571], [9.585, 5.311, 5.242], [0.106, 0.09, 11.658], [5.528, 2.866, 11.364], [4.741, 8.423, 7.496], [5.481, 6.847, 11.262], [9.402, 7.781, 11.868], [5.104, 2.772, 8.598], [6.458, 8.147, 11.18], [5.697, 9.625, 5.419], [1.774, 3.389, 7.952], [0.73, 4.088, 11.028], [5.662, 4.224, 6.484], [6.908, 8.59, 15.039], [3.788, 7.325, 8.252], [6.07, 8.991, 9.859], [4.222, 3.983, 23.338], [7.722, 9.235, 23.356], [5.972, 1.318, 22.241], [7.722, 0.203, 21.964], [2.385, 6.715, 20.191], [7.668, 0.215, 19.152], [5.974, 7.941, 23.725], [4.223, 2.73, 21.753], [7.726, 7.984, 21.77], [8.416, 5.398, 17.632], [0.354, 7.137, 18.048], [5.97, 5.13, 23.77], [5.969, -0.116, 23.777], [3.859, 1.588, 12.898], [2.476, 1.326, 20.114], [3.088, 2.295, 16.523], [4.204, 7.433, 19.55], [4.101, 5.824, 16.748], [4.37, 5.463, 18.771], [4.222, 0.202, 21.956], [0.181, 0.759, 15.829], [0.916, 2.692, 19.447], [4.221, 9.237, 23.353], [0.722, 0.204, 21.956], [0.722, 3.984, 23.343], [8.218, 4.896, 19.722], [4.224, 7.982, 21.769], [6.579, 1.851, 18.398], [7.72, 3.982, 23.341], [1.31, 2.135, 17.514], [2.472, -0.113, 23.774], [6.165, 6.836, 20.151], [3.938, 7.762, 17.59], [2.419, 3.921, 19.696], [2.474, 6.572, 22.25], [9.468, 2.691, 23.716], [9.64, 9.234, 19.699], [9.742, 0.463, 17.565], [4.321, 3.652, 19.745], [0.907, 8.04, 19.701], [9.475, 7.943, 23.726], [7.333, 8.596, 19.767], [9.763, 3.86, 19.489], [4.476, 9.488, 14.627], [7.722, 5.458, 21.958], [9.471, 1.321, 22.245], [7.205, 3.013, 16.567], [9.473, 6.574, 22.251], [2.474, 5.131, 23.771], [2.581, 9.124, 19.483], [5.95, 5.577, 16.209], [9.219, 6.616, 20.159], [7.865, 7.99, 18.022], [2.473, 2.691, 23.708], [0.717, 2.73, 21.759], [9.473, -0.114, 23.778], [2.472, 1.32, 22.239], [7.721, 2.731, 21.756], [5.477, 1.4, 20.049], [9.472, 5.131, 23.771], [0.724, 5.455, 21.957], [3.557, 0.18, 17.266], [0.722, 7.981, 21.769], [3.186, 8.965, 16.031], [0.722, 9.238, 23.352], [5.973, 6.573, 22.249], [5.971, 2.689, 23.71], [3.869, 0.177, 19.219], [4.475, 2.481, 18.105], [5.379, 9.217, 19.503], [4.223, 5.456, 21.952], [2.472, 7.943, 23.723], [7.434, 4.735, 16.228], [2.014, 3.353, 13.054], [6.596, 3.76, 19.262], [4.705, 2.355, 15.192], [6.185, 9.056, 12.5], [2.448, 5.527, 13.708], [8.3, 4.923, 14.773], [6.375, 1.768, 15.327], [9.407, 7.362, 15.818], [3.105, 7.328, 12.529], [8.648, 8.577, 14.852], [9.66, 4.027, 14.098], [3.093, 6.957, 15.389], [0.416, 5.196, 14.211], [9.822, 2.452, 14.792], [2.989, 4.266, 16.264], [6.371, 0.751, 16.763], [6.615, 0.512, 14.014], [9.344, 10.145, 14.912], [4.419, 4.637, 13.582], [9.864, 1.316, 20.069], [7.609, 1.843, 11.995], [4.862, 3.007, 13.295], [9.226, 7.05, 17.482]]}, "run_times": ["melt and quench of 2 cells with the learned potential PET-MAD, 64 runs (168 atoms): 2,099 to 6,248 s each on 4 vCPUs (AMD EPYC, Intel Xeon).", "r²SCAN relaxation, 127 runs (168 atoms): 336 to 10,335 s each on 16 vCPUs (AMD EPYC, Intel Xeon).", "HSE06 single point, 4 runs (168 atoms): 605 to 1,280 s each on 16 vCPUs (AMD EPYC, Intel Xeon)."]}